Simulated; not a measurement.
{"formula": "Cs2Sc2TiSe6", "space_group": "C2/m", "property": "refractive index and optical absorption", "method": {"name": "r²SCAN+rVV10 by independent particles, moved to HSE06's gap, without excitons, local fields, phonons or spin–orbit coupling", "program": "dft", "known_error": "In our tests on 54 crystals with direct gaps over 1.2 eV, it missed the refractive index measured below the gap by 3% on average, while Abbe numbers were about a quarter too high, and absorption near the edge was often only half the measured."}, "notes": ["The onsets share the error of HSE06's gap. In our tests on 150 semiconductors to which it gave 1 to 4 eV, HSE06 missed the measured gap by 0.3 eV on average, and was up to about 1 eV too narrow in ionic ones."], "caution": "Some of these results are doubtful; see the notes after them.", "values": {"refractive_index_at_long_wavelengths": 2.62, "electronic_permittivity": 6.87, "refractive_index_at_589_nm": 2.93, "refractive_index_at_589_nm_by_polarisation": {"perpendicular to the ab plane": 2.67, "along b": 3.07, "along a": 3.08}, "birefringence_at_long_wavelengths": 0.346, "birefringence_at_589_nm": 0.408, "abbe_number": null, "onset_of_direct_absorption_at_1_per_μm_eV": 1.77, "onset_above_band_gap_eV": 0.35, "onset_of_direct_absorption_at_10_per_μm_eV": 1.86, "direct_absorption_at_589_nm_per_μm": 12, "efficiency_of_an_ideal_solar_cell_0.5_μm_thick_by_direct_absorption_percent": 21.4}, "structure": {"cell": {"a": 6.664, "b": 11.524, "c": 8.741, "beta": 105.43}, "sites": [["Cs", "4g", 0, 0.1691, 0], ["Sc", "4h", 0, 0.3324, 0.5], ["Ti", "2c", 0, 0, 0.5], ["Se", "4i", 0.2613, 0, 0.3255], ["Se", "8j", 0.2228, 0.1585, 0.676]], "relaxed_in": "r²SCAN+rVV10", "starting_structure": "a calculated one from the Alexandria database"}, "ground_state": {"method": "r²SCAN+rVV10", "program": "dft", "energy_above_hull_meV_per_atom": 24, "magnetic_order": "none"}, "notes_on_the_results": {"notes": ["Every transition is moved up by 0.69 eV, which makes the least direct gap 1.72 eV, as in HSE06. The band gap in HSE06 is 1.43 eV, and without phonons nothing is absorbed between the two.", "The transition across r²SCAN+rVV10's least direct gap, at Γ, is weak: its Kane energy 2|p|²/m is 0.29 eV, as a mean over polarisations. That is summed over the 2 transitions within about 0.03 eV of the lowest. The first transition at that point whose mean Kane energy is 1 eV or more lies 0.11 eV higher.", "Some polarisation reaches 1 per μm at 1.74 eV, and at 2.29 eV all of them do, a spread of 0.55 eV. The first polarisation lies along b and the last perpendicular to the ab plane, 90° apart.", "Up to 9 eV, the mean ε₂, smoothed by 0.1 eV, has peaks of 5.3 at 2.8 eV, 6.0 at 3.8 eV, 7.3 at 5.4 eV and 4.2 at 8.4 eV.", "Light of 589 nm lies above the direct gap, so the index there is the real part of a complex one, which we haven't tested and which can change fast with the wavelength. The mean index doesn't rise from 656 nm to 486, where it is 3.28 and 2.95, so it has no Abbe number.", "Sunlight (AM1.5G) offers 31.8 mA/cm² above the band gap of 1.43 eV, of which a film 500 nm thick on a mirror, with no reflection at its front, absorbs 20.7 by direct transitions. With only the radiative loss of a perfect absorber with that gap, a film's efficiency would be 21.4%.", "Spin–orbit coupling, which is left out, narrows the least direct gap by 0.16 eV, and may move the onsets by as much.", "The remaining notes are on the crystal's structure and ground state.", "At its size, the gap in r²SCAN+rVV10 is typically 20 to 40% too narrow, by our tests, and can be under half the real one."]}, "run_times": {"this_property": ["HSE06 single point with band energies (11 atoms, 45 k-points, bands at 5 k-points): 28 s on 16 vCPUs (Intel Xeon).", "r²SCAN+rVV10 single point with independent-particle optics (11 atoms, 96 k-points, 48-point k-mesh for the optics, 147 bands, k·p interpolation between the k-points): 99 s on 4 vCPUs (Intel Xeon).", "r²SCAN+rVV10 single point with independent-particle optics (11 atoms, 96 k-points, 1 k-point for the optics, 33 empty bands): 81 s on 4 vCPUs (Intel Xeon).", "Together these used 19 vCPU-minutes."]}}